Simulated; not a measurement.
{"step": "CH3NC(CH3)NC* → CH2NC(CH3)NC* + H*", "face": "Co(0001)", "about": "Part of a network of reactions for the thermal atomic layer deposition of Co on itself. The slab was cut from the crystal at rev-vdW-DF2's lattice (a = 2.478, c = 4.003 Å), and is 6.0 Å thick, with its lowest 50% of atoms held. It's a magnet in rev-vdW-DF2, with up to 1.7 μB on an atom, and the learned potentials that proposed its structures take no spin. In rev-vdW-DF2's tests of this slab with Cl, CO and an adatom, a finer k-mesh than the energies' moved an energy of adsorption by up to 0.02 eV (1.2%), a wider cell (where the site was the same) by 0.01 eV (0.7%), and more held layers by 0.02 eV (0.9%), where the percentages are of those energies' mean size. r²SCAN+rVV10 makes the clean slab a stronger magnet than rev-vdW-DF2 does (1.80 μB an atom against 1.67), and can stand apart on it: counted from CH₄ and H₂, it puts a C atom 0.67 eV higher, against at most 0.13 on the pure metals without spin.", "method": "Plane-wave PAW DFT in our DFT code. rev-vdW-DF2 made the structures and vibrations, from starts that learned potentials proposed, and r²SCAN+rVV10, optB88-vdW and RPBE are single points on those structures. optB88-vdW is close kin to rev-vdW-DF2, so their agreement shows little, and RPBE has no dispersion, so it binds large fragments too weakly. A star marks what is adsorbed. Each fragment is alone in its cell on a clean face, where a film that grows is crowded and rough. Energies are electronic, with no zero-point energy unless they say so. The slab is Co64, with its lowest 32 atoms held, in a cell of 0.85 nm² by 22.5 Å, with a dipole correction. Its k-mesh is 2×2 shifted for structures and 3×3 shifted for energies, which are extrapolated from a Gaussian smearing of 0.2 eV. Each energy had a search for lower electronic states. rev-vdW-DF2's also tested for a magnet, and the other methods have spin only where it found one. Wavenumbers are with the slab held still, so by the reduced mass the stretch of a bond to one of its atoms is too low, by up to about half where that atom is much the lighter. Reactants and products are each at their lowest found, and apart, from runs that aren't among those timed here. Atoms count as bonded within 1.22 times the sum of their covalent radii plus 0.1 Å, and hollows of different stacking aren't told apart.", "search": "The learned potential PET-MAD began 18 scans and 40 guesses with the bonds half made, and refined the lowest, which it also tried at 24 other places. Another learned potential climbed from 32 copies of the lowest tops. DFT tried 4 of the lowest paths, and a lower one may exist. Moves between sites and conformers are taken to be faster than the step. One calculator jumped between all these structures, which is the likely cause of any warning on its trajectory's energy.", "known_errors": ["Against 15 barriers of small molecules on Ru, Rh, Ir and NiAl, derived from measurements (three are those of functionals that match molecular beams, one of them RPBE), the mean absolute error was 0.41 eV (46% of the mean size) in rev-vdW-DF2, 0.50 (55%) in r²SCAN+rVV10, 0.35 (39%) in optB88-vdW and 0.16 (18%) in RPBE. On average rev-vdW-DF2 put the 7 from the gas 0.56 eV (77%) too low, the 5 splittings on the surface 0.29 eV (31%) too low and the 3 recombinations 0.28 eV (22%) too high. In rev-vdW-DF2, 29 differences between them of over 0.2 eV (0.87 on average) were 58% off, and 86% had the right sign. So rev-vdW-DF2 missed our pass mark (0.2 eV and 25%, with differences under 50% off and 85% right in sign). RPBE met it. Trends between faces are barely tested. No measured case had a halogen, a precursor or a large ligand, or was on Mo or a silicide.", "A random 162 steps were searched again on PET-MAD alone, about three times as hard and from another seed. In rev-vdW-DF2 its top was over 0.1 eV lower (about 14% of a typical barrier) in 24, and that much higher in 11. Only 10 of the lower ones were converged saddles that lead to the products, and those were at most 0.5 eV lower.", "As a test of the program alone, VASP made r²SCAN+rVV10 single points on the same structures for 1099 steps of smaller fragments without spin. Its barriers differed from our DFT code's by a mean 0.004 eV (0.6% of their mean size), and by at most 0.03."], "outcome": "The top is a saddle that was converged on DFT's forces, with a negative curvature along its mode. DFT relaxations from its two sides gave the structures before and after it. Those could stop at 0.05 eV/Å, so either may be a shelf and no true minimum.", "top_above_the_reactants_eV": {"rev-vdW-DF2": 0.74, "r²SCAN+rVV10": 0.78, "optB88-vdW": 0.86, "RPBE": 0.99, "range": "0.25 eV, 30% of their mean size (0.12 eV without RPBE)"}, "reaction_energy_eV": {"rev-vdW-DF2": 0.01, "r²SCAN+rVV10": -0.23, "optB88-vdW": 0.17, "RPBE": 0.43, "range": "0.66 eV, 314% of their mean size (0.40 eV without RPBE)", "signs": "differ"}, "rates": {"about": "By transition-state theory, at kT/h over the highest in free energy of the top and the two sides, with no tunnelling, diffusion or count of equivalent paths. Where two fragments meet, a constant is per site, and is to be multiplied by both coverages. The adsorbate's atoms vibrate harmonically on a rigid slab, with imaginary modes and those under 50 cm⁻¹ raised to that, which understates the entropy of what is loosely bound.", "°C": [200, 300, 400], "forward": {"rev-vdW-DF2_zero_point_change_to_the_top_eV": -0.16, "rev-vdW-DF2_prefactor_over_the_top_at_300_°C_per_s": "1.2e+12", "log10_rate_constant_per_s": {"rev-vdW-DF2": [5.8, 7.0, 7.8], "r²SCAN+rVV10": [5.4, 6.6, 7.5], "optB88-vdW": [4.5, 5.9, 6.8], "RPBE": [3.1, 4.7, 5.8], "range": [2.7, 2.3, 2.0], "range_without_RPBE": [1.3, 1.1, 1.0]}}, "backward": {"rev-vdW-DF2_zero_point_change_to_the_top_eV": 0.01, "rev-vdW-DF2_prefactor_over_the_top_at_300_°C_per_s": "1.7e+13", "log10_rate_constant_per_s": {"rev-vdW-DF2": [5.3, 6.7, 7.8], "r²SCAN+rVV10": [2.3, 4.3, 5.6], "optB88-vdW": [5.7, 7.0, 8.0], "RPBE": [7.0, 8.2, 9.0], "range": [4.7, 3.9, 3.4], "range_without_RPBE": [3.4, 2.7, 2.4]}}}, "in_rev-vdW-DF2": {"apart": {"CH3NC(CH3)NC*": "C to 3 Co; N to 1 Co", "CH2NC(CH3)NC*": "C to 3 Co; N to 2 Co; C to 2 Co", "H*": "H to 3 Co"}, "along_the_path": {"before": {"eV_against_the_top_on_the_structures_mesh": -0.59, "parting_C9–H12_Å": 1.11, "bonded": "C to 3 Co; N to 1 Co"}, "top": {"eV_against_the_top_on_the_structures_mesh": 0.0, "parting_C9–H12_Å": 1.54, "bonded": "C to 3 Co; N to 1 Co; C to 1 Co; H to 1 Co"}, "after": {"eV_against_the_top_on_the_structures_mesh": -0.58, "parting_C9–H12_Å": 2.79, "bonded": "C to 3 Co; N to 1 Co; C to 2 Co; H to 3 Co"}}, "at_the_top": {"bonds_to_the_slab_Å": {"C1–Co(s)": [1.84, 1.9, 1.99], "N8–Co(s)": [1.93], "C9–Co(s)": [2.13], "H12–Co(s)": [1.57]}, "own_bonds_Å": {"C1–N2": 1.31, "N2–C3": 1.34, "C3–C4": 1.49, "C3–N8": 1.35, "N8–C9": 1.42}, "bader_charge_e": -0.84, "bader_charges_e": {"C1": 0.09, "N2": -1.16, "C3": 0.98, "C4": 0.03, "N8": -1.1, "C9": 0.22}, "work_function_eV": {"clean": 5.21, "with_it": 4.28}, "d_band_centre_of_the_bonded_atoms_when_clean_eV": -1.39, "moment_of_the_cell_μB": {"clean": 106.89, "with_it": 104.18}, "largest_move_of_a_slab_atom_Å": 0.22, "wavenumbers_cm-1": "953i 70 118 141 150 200 252 258 304 331 389 430 478 569 593 672 703 852 974 1008 1075 1137 1165 1299 1338 1360 1397 1411 1432 1442 1726 2912 2941 2967 2994 3066", "structure_Å": "C1 0.00 0.00 1.28; N2 -0.25 0.10 2.57; C3 -0.59 1.34 2.94; C4 -1.03 1.62 4.34; H5 -2.09 1.89 4.38; H6 -0.46 2.45 4.78; H7 -0.88 0.71 4.95; N8 -0.53 2.29 1.99; C9 -1.03 3.61 2.18; H10 -1.75 3.70 3.00; H11 -0.24 4.37 2.30; H12 -2.19 4.13 1.32; Co(s) -1.31 -0.55 0.02; Co(s) 1.25 -0.53 0.04; Co(s) -0.04 1.68 0.22; Co(s) -1.29 3.83 0.07"}}, "run_times": ["a search for a fragment's poses with the learned potential PET-MAD (76 atoms): 759 s on 16 vCPUs (Intel Xeon).", "a search for a step's saddles with the learned potential PET-MAD (76 atoms): 695 s on 16 vCPUs (AMD EPYC).", "rev-vdW-DF2 search for a saddle and its ends in our DFT code, with the learned potential PET-MAD choosing the steps, 2 runs (76 atoms): 1,819 to 2,012 s each on 16 vCPUs (AMD EPYC, Intel Xeon).", "rev-vdW-DF2 relaxation of a slab in our DFT code (64 atoms): 82 s on 16 vCPUs (Intel Xeon).", "rev-vdW-DF2 single point on a slab in our DFT code, with a search for lower electronic states, 3 runs (64 to 76 atoms): 138 to 294 s each on 16 vCPUs (Intel Xeon).", "r²SCAN+rVV10 single point on a slab in our DFT code, with a search for lower electronic states, 2 runs (64 to 76 atoms): 241 to 454 s each on 16 vCPUs (AMD EPYC, Intel Xeon).", "optB88-vdW single point on a slab in our DFT code, with a search for lower electronic states, 2 runs (64 to 76 atoms): 207 to 277 s each on 16 vCPUs (AMD EPYC, Intel Xeon).", "RPBE single point on a slab in our DFT code, with a search for lower electronic states, 2 runs (64 to 76 atoms): 124 to 203 s each on 16 vCPUs (AMD EPYC).", "searches for saddles and their ends with a learned potential, and not DFT (76 atoms): 26 s on one shared H100.", "rev-vdW-DF2 force constants of an adsorbate by finite differences in our DFT code, 2 runs (76 atoms): 2,166 to 2,415 s each on 16 vCPUs (Intel Xeon)."]}